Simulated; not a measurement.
{"formula": "CaGa2", "space_group": "P6_3/mmc", "property": "Bader charges", "method": {"name": "r²SCAN, with Bader's analysis of the density", "program": "our DFT code", "known_error": "In our tests on over 100 crystals, our DFT code's and VASP's mean charges of an element differed by 0.01 e in the median, and by about 0.3 e at most, in perchlorates, where our DFT code's match a calculation with all the electrons."}, "notes": ["A Bader charge is not an oxidation state: in a salt it's usually smaller, and in an alloy it also counts how the atoms share the space.", "Our own script averages the atoms' charges, and gives any maximum of the density on a bond between two like atoms of a non-metal or metalloid to those atoms.", "Electrons between the atoms, as in an electride, count as an atom's unless the density has a maximum there."], "structure": {"cell": {"a": 4.443, "c": 7.366}, "sites": [["Ca", "2b", 0, 0, 0.25], ["Ga", "4f", "1/3", "2/3", 0.0432]], "relaxed_in": "r²SCAN", "starting_structure": "a calculated one from the Materials Project"}, "values": {"mean_charges_e": {"Ca": 1.33, "Ga": -0.66}, "mean_basin_volumes_Å3": {"Ca": 13.9, "Ga": 24.6}}, "ground_state": {"method": "r²SCAN", "program": "our DFT code", "energy_above_hull_meV_per_atom": 0, "magnetic_order": "none"}, "run_times": {"this_property": ["Our DFT code, r²SCAN single point with Bader charges (6 atoms, 847 k-points): 7 s on 4 vCPUs (AMD EPYC)."]}}